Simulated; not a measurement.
{"formula": "Ba3BiN", "space_group": "Pm-3m", "property": "relaxed structure and formation energy", "method": {"name": "r²SCAN+rVV10", "program": "our DFT code"}, "notes": ["A learned potential took the relaxation's first steps, and DFT finished it. No distortion of lower symmetry was looked for, except any that an order of spins or orbitals brings, so the crystal may be unstable against one.", "The hull is built from a list of measured and predicted phases of these elements, in the same method. Most of those were relaxed by a learned potential and then loosely by DFT, which in a few left the potential's cell as it was.", "Without spin–orbit coupling, which lowers free atoms of Tl, Pb, Bi and Po, the cohesive energy is too high.", "The formation energy is relative to bcc Ba, rhombohedral Bi and N₂ molecules.", "The relaxed crystal is itself among the listed phases, one from the Materials Project.", "Without spin–orbit coupling, the gap in r²SCAN+rVV10 of a compound of Pb, Bi or Po can be far wider than the real one, as it is in PbTe and Bi₂Te₃."], "caution": "Some of these results are doubtful; see the notes after them.", "values": {"formation_energy_eV_per_atom": -1.025, "energy_above_hull_meV_per_atom": 62, "cohesive_energy_eV_per_atom": 3.83, "band_gap_eV": 0.07, "gap_is_direct": true, "least_direct_gap_eV": 0.07, "density_g_per_cm3": 6.3, "volume_Å3_per_atom": 33.48, "magnetic_order": "none", "formation_energy_with_spin_orbit_eV_per_atom": -1.014, "band_gap_with_spin_orbit_eV": 0.0, "states_at_fermi_level_with_spin_orbit_per_eV_per_atom": null, "dimensions_of_bonding": 3, "is_polar": false, "nearest_neighbours_Å": {"Ba–N": 2.76, "Ba–Bi": 3.9}, "neighbours": {"Ba": "2 N at 2.76 Å (180° apart), 8 Ba at 3.90 Å and 4 Bi at 3.90 Å", "Bi": "12 Ba at 3.90 Å [cuboctahedron]", "N": "6 Ba at 2.76 Å [NBa₆ octahedron]"}, "lowest_mixture_of_other_formulas": [{"formula": "Ba5Bi3", "space_group": "P6_3/mcm", "share_of_atoms": 0.533, "formation_energy_eV_per_atom": -1.155, "structure_is_from": "the Materials Project"}, {"formula": "Ba12N7", "space_group": "P2/m", "share_of_atoms": 0.372, "formation_energy_eV_per_atom": -0.672, "structure_is_from": "our own calculations"}, {"formula": "BaN2", "space_group": "C2/c", "share_of_atoms": 0.094, "formation_energy_eV_per_atom": -0.758, "structure_is_from": "the Materials Project"}], "energy_above_that_mixture_meV_per_atom": -88}, "structure": {"cell": {"a": 5.511}, "sites": [["Ba", "3c", 0, 0.5, 0.5], ["Bi", "1a", 0, 0, 0], ["N", "1b", 0.5, 0.5, 0.5]], "relaxed_in": "r²SCAN+rVV10", "before_relaxation": {"source": "a calculated one from the Materials Project", "space_group": "Pm-3m", "cell": {"a": 5.612}, "sites": [["Ba", "3c", 0, 0.5, 0.5], ["Bi", "1a", 0, 0, 0], ["N", "1b", 0.5, 0.5, 0.5]]}}, "notes_on_the_results": {"notes": ["The values with spin–orbit coupling rest on a further run, with no atom moved. All the others leave it out. In our tests on six compounds, our DFT code and VASP differed by 0.01 eV per atom on average in the coupling's effect on the formation energy. Its states at the Fermi level have no value with spin–orbit coupling, since the mesh of k-points doesn't resolve so few.", "With a gap as narrow as this crystal's, r²SCAN+rVV10 can put the wrong valley lowest, as it does in Ge.", "The crystal lies 62 meV per atom above another structure of this formula, one from the Materials Project in space group P6_3/mmc. That structure has a formation energy of −1.087 eV per atom and 33.5 Å³ per atom, and is listed with 10 atoms in its primitive cell. On its own mesh of k-points, that structure's gap is 1.1 eV in r²SCAN+rVV10. The Materials Project or the COD lists a sample in that space group.", "No moments survive from a start with parallel spins.", "The band gap is direct, at Γ.", "With spin–orbit coupling any gap is at most 0.04 eV."], "on_the_method": {"known_error": "On compounds with a large volume per atom in our tests, it missed measured formation enthalpies by 0.06 eV per atom and volumes by 1.7% on average. Its competing phases and elements may have used any of our builds. Put on one zero, their energies agreed within 0.13 meV per atom in nine of ten, but about one magnetic run in fifty ended in another state."}}, "run_times": {"relaxation_and_ground_state": ["The learned potential PET-MAD, first guess at the structure, which DFT may not use (5 atoms): 9 s on 4 vCPUs (AMD EPYC).", "Our DFT code, r²SCAN+rVV10 single point, 5 runs (5 atoms): from 7 s (256 k-points, light settings) to 11 s (256 k-points, spin-polarised, light settings) on 4 vCPUs (AMD EPYC), summing to 46 s.", "Our DFT code, r²SCAN+rVV10 relaxation (5 atoms, 256 k-points, 3 steps): 12 s on 4 vCPUs (AMD EPYC).", "Our DFT code, r²SCAN+rVV10 single point with band energies, 3 runs (5 atoms, 256 k-points): from 7 s (bands at 2 k-points) to 13 s (bands at 68 k-points) on 4 vCPUs (AMD EPYC), summing to 28 s.", "Our DFT code, r²SCAN+rVV10+SOC single point with band energies (5 atoms, 256 k-points, bands at 7 k-points): 12 s on 4 vCPUs (AMD EPYC).", "Our DFT code, r²SCAN+rVV10+SOC single point with density of states (5 atoms, 108 k-points, 864-point k-mesh for the density of states): 16 s on 16 vCPUs (AMD EPYC).", "Together these used 11 vCPU-minutes."]}}